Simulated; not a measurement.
{"formula": "MgNi2RhN", "space_group": "P4/mmm", "property": "Bader charges", "method": {"name": "r²SCAN, with Bader's analysis of the density", "program": "our DFT code", "known_error": "In our tests on over 100 crystals, our DFT code's and VASP's mean charges of an element differed by 0.01 e in the median, and by about 0.3 e at most, in perchlorates, where our DFT code's match a calculation with all the electrons."}, "notes": ["A Bader charge is not an oxidation state: in a salt it's usually smaller, and in an alloy it also counts how the atoms share the space.", "Our own script averages the atoms' charges, and gives any maximum of the density on a bond between two like atoms of a non-metal or metalloid to those atoms.", "Electrons between the atoms, as in an electride, count as an atom's unless the density has a maximum there."], "structure": {"cell": {"a": 3.765, "c": 4.086}, "sites": [["Mg", "1a", 0, 0, 0], ["Ni", "2e", 0, 0.5, 0.5], ["Rh", "1c", 0.5, 0.5, 0], ["N", "1d", 0.5, 0.5, 0.5]], "relaxed_in": "r²SCAN", "starting_structure": "a calculated one from the Alexandria database"}, "values": {"mean_charges_e": {"Mg": 1.6, "Ni": 0.07, "Rh": -0.55, "N": -1.19}, "mean_basin_volumes_Å3": {"Mg": 5.3, "Ni": 13.0, "Rh": 18.9, "N": 7.8}}, "ground_state": {"method": "r²SCAN", "program": "our DFT code", "energy_above_hull_meV_per_atom": 114, "magnetic_order": "none"}, "run_times": {"this_property": ["Our DFT code, r²SCAN single point with Bader charges (5 atoms, 1,452 k-points): 21 s on 4 vCPUs (Intel Xeon)."]}}